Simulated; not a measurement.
{"material": "amorphous As₃₄Ag₂₁Se₂₃S₂₂", "nominal_atomic_percent": {"Ag": 21.0, "As": 34.0, "S": 22.0, "Se": 23.0}, "how_its_cells_were_made": "The learned potential PET-MAD-S 1.6 cooled 6 melts of about 100 atoms (starting temperature 1200 to 1400 K) at 13 to 15 K/ps, under 1 GPa and with its pressure corrected to DFT's, to 45% of their starting temperature, and then to 300 K in a few ps. VASP, in r²SCAN+rVV10 without spin, then relaxed each glass's atoms and volume at 0 K. The melts were cooled under a load, which was chosen to bring six trial glasses near their measured densities. So fast a quench leaves more disorder than a real glass has, and the composition may really crystallise or unmix.", "cell": "Number 1 of 6. One cell's values scatter about the glass's.", "atoms_in_the_cell": {"Ag": 21, "As": 33, "S": 22, "Se": 23}, "structure": {"method": "A learned potential's quench, last relaxed in r²SCAN+rVV10 by our DFT code.", "cubic_cell_side_angstrom": 13.245, "positions_angstrom": {"Ag": [[8.11, 4.68, 11.49], [5.37, 6.98, 2.98], [1.92, 8.29, 2.57], [3.52, 6.77, 0.53], [11.32, 4.68, 12.92], [6.41, 5.73, 8.51], [8.75, 10.7, 6.19], [3.98, 3.48, 3.78], [9.6, 1.52, 13.04], [3.52, 4.5, 11.82], [1.47, 2.69, 2.18], [6.73, 3.15, 7.67], [10.91, 10.7, 8.34], [12.57, 11.24, 11.41], [12.94, 12.72, 5.33], [8.61, 8.38, 0.65], [5.78, 6.29, 11.54], [5.65, 12.06, 5.17], [12.21, 12.31, 0.87], [4.25, 9.65, 1.59], [6.1, 4.9, 0.8]], "As": [[9.91, 2.64, 5.82], [8.04, 11.09, 8.68], [11.34, 9.61, 2.63], [3.9, 9.98, 7.47], [8.67, 11.65, 2.5], [5.97, 12.65, 8.88], [3.25, 0.63, 7.91], [13.06, 7.71, 8.52], [8.81, 12.3, 12.3], [0.12, 12.71, 9.4], [0.01, 7.99, 12.62], [12.75, 4.5, 10.72], [13.09, 2.69, 13.22], [12.7, 1.73, 8.47], [7.41, 1.72, 2.71], [4.65, 1.26, 0.68], [8.62, 4.95, 3.84], [2.62, 3.78, 8.01], [8.58, 1.45, 9.39], [6.72, 8.74, 6.21], [9.62, 12.43, 9.98], [7.86, 9.07, 10.2], [10.42, 6.72, 10.36], [1.4, 12.23, 1.99], [0.78, 6.66, 10.6], [1.35, 1.94, 6.87], [3.46, 6.53, 6.26], [10.94, 6.18, 5.93], [10.15, 3.95, 1.99], [3.95, 9.31, 11.12], [12.34, 3.8, 3.21], [12.37, 9.21, 4.85], [6.9, 10.63, 12.73]], "S": [[12.03, 0.9, 12.5], [11.11, 1.99, 2.63], [7.48, 2.65, 0.7], [1.55, 5.53, 7.02], [6.67, 0.76, 10.52], [11.59, 8.75, 10.02], [9.05, 9.39, 2.93], [8.74, 7.37, 8.96], [6.35, 11.43, 1.53], [11.78, 5.88, 8.02], [7.73, 6.23, 2.27], [6.93, 3.44, 4.12], [2.9, 6.42, 10.38], [2.53, 10.62, 3.09], [9.66, 2.76, 10.8], [11.92, 3.86, 5.46], [2.61, 9.9, 9.33], [8.11, 12.37, 4.52], [2.29, 13.18, 9.79], [9.55, 6.56, 12.44], [9.17, 3.98, 7.33], [5.06, 11.33, 11.55]], "Se": [[2.65, 0.02, 0.2], [5.88, 4.0, 10.35], [4.99, 1.01, 3.07], [5.69, 8.26, 9.55], [12.87, 6.84, 4.61], [5.75, 7.95, 0.27], [10.54, 8.81, 6.33], [1.35, 9.93, 12.52], [1.49, 0.61, 3.74], [2.44, 8.73, 5.98], [6.77, 6.45, 6.01], [11.36, 11.9, 3.28], [11.09, 0.74, 6.92], [1.27, 3.02, 11.31], [3.16, 5.99, 3.92], [5.76, 9.44, 4.26], [10.39, 10.58, 12.83], [4.42, 3.58, 6.44], [6.72, 0.6, 6.97], [0.08, 11.27, 7.52], [1.01, 6.46, 0.94], [3.22, 12.03, 6.25], [3.74, 3.53, 1.01]]}}, "density": {"method": "The volume that VASP's r²SCAN+rVV10 gave after the learned potential's quench.", "known_error": "It was about 4% under the measured density in 32 chalcogenide glasses and films.", "g_per_cm3": 5.19}, "thermal_conductivity": {"method": "Calculated by the harmonic theory of Allen and Feldman, in r²SCAN+rVV10 without spin, by our plane-wave PAW DFT code. That relaxed the cell's atoms again at its volume, to 0.003 eV/Å, and found its force constants by perturbation theory, at 420 eV and Γ. They were interpolated to 4×4×4 wavevectors. The long-ranged forces of the Born charges are left out in this cell, where the filled and empty levels at that k-point, which may be a defect's, lie within 0.5 eV, and the levels there are smeared by 0.05 eV. A mode's diffusivity sums its couplings to the others by the heat flux, and we gave that sum's delta function a Gaussian's standard deviation of 0.42 meV, which is four spacings of the lower half of the modes. The modes have Bose–Einstein statistics, and the structure is frozen at every temperature. Anharmonicity, the long free paths of sound waves, any electrons' heat and a film's interfaces are left out.", "known_error": "It usually reads low, and it failed its check on changes. For about 35 chalcogenide glasses and films at room temperature, it gave a median of about 0.75 of the measured value, and 0.6 to 1.15 for eight in ten. Most bulk selenides read about 0.7, as did Ge₂Sb₂Te₅, the best-measured film, while one laboratory's films and two Te-rich glasses mostly read high. It followed the changes among bulk Ge–Ga–Se glasses, but among like tellurides it did worse than assuming none. Other temperatures are unchecked, and many such glasses soften or crystallise below 600 K.", "at_300_k_w_per_m_k": 0.201, "along_x_y_and_z_at_300_k_w_per_m_k": [0.198, 0.221, 0.183], "by_temperature_w_per_m_k": {"100 K": 0.18, "150 K": 0.192, "200 K": 0.197, "250 K": 0.199, "300 K": 0.201, "400 K": 0.202, "500 K": 0.203, "600 K": 0.203}}, "run_times": ["r²SCAN+rVV10 relaxation, perturbation theory and Allen–Feldman sums in our DFT code (99 atoms): 1,064 s on 16 vCPUs (AMD EPYC)."]}